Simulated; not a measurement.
{"formula": "YWB4", "space_group": "Pbam", "property": "surface energy and band edges", "of": {"face": "(1 0 0)", "termination": "B (out of YWB), with B at 0.48 Å, YW (out of YWB) at 1.43 Å, B at 1.52 Å, B at 2.06 Å, B at 2.35 Å, B at 2.89 Å, YWB at 2.99 Å, B at 3.50 Å, B at 3.93 Å, YWB at 4.43 Å and B at 4.54 Å beneath it as cut"}, "method": {"name": "r²SCAN on a slab, with HSE06 for the band edges that are marked so", "program": "dft", "known_error": "In our tests on ten faces, ionisation energies were on average 0.4 eV off in HSE06 and 0.8 in r²SCAN, and up to 1.1 and 1.7 too low (MgO), and seven faces' affinities 0.3 and 0.4 eV off on average, and up to 0.9 and 1.2; the surface energy is untested."}, "notes": ["The band edges given are the crystal's own.", "Broken B–B bonds may be left dangling, and a face that rebonds can have a far lower energy and other band edges.", "The surface stress is rough: in our test on one face of a metal, it went from 0.8 to 1.9 N/m with the mesh and the thickness.", "The cut isn't flat, but goes round some atoms.", "The slab is bare and stoichiometric. A learned potential (PET-OMat) chose its cut and starting positions, from which r²SCAN relaxed it, with its middle held. A reconstruction may have been missed.", "The values leave out spin–orbit coupling.", "The remaining notes are on the crystal's structure and ground state.", "In an intermetallic compound, boride, carbide or silicide of a transition metal, the gap in r²SCAN can be too wide as well as too narrow."], "caution": "Some of these results are doubtful; see the notes after them.", "values": {"surface_energy_J_per_m2": 2.79, "ionisation_energy_eV": 4.42, "electron_affinity_eV": 4.13, "ionisation_energy_hse06_eV": 4.54, "electron_affinity_hse06_eV": 4.12, "work_function_eV": 4.26, "gap_at_face_eV": 0.0, "tensile_surface_stress_averaged_over_directions_N_per_m": 1.2, "outer_atoms_move_out_from_slab_middle_A": {"B": -0.26}}, "structure": {"cell": {"a": 6.03, "b": 11.653, "c": 3.62}, "sites": [["Y", "4g", 0.1272, 0.1494, 0], ["W", "4g", 0.1297, 0.4161, 0], ["B", "4h", 0.024, 0.693, 0.5], ["B", "4h", 0.1136, 0.5472, 0.5], ["B", "4h", 0.1341, 0.9681, 0.5], ["B", "4h", 0.214, 0.8139, 0.5]], "relaxed_in": "r²SCAN", "starting_structure": "a calculated one from the Materials Project", "slab": {"atoms": 72, "thickness_A": 18.1, "surface_cell": {"a": 3.62, "b": 11.65, "gamma": 90.0}}}, "ground_state": {"method": "r²SCAN", "program": "dft", "energy_above_hull_meV_per_atom": 0, "magnetic_order": "none"}, "notes_on_the_results": {"notes": ["The face has states of its own at the Fermi level. Moments or a larger reconstruction could open a gap and lower the energy.", "HSE06 was run on a mesh that is coarse for a slab with no gap, so its band edges are less sure.", "The cut breaks 47.4 Y–B (2.67 to 2.82 Å), 14.2 Y–W (3.09 to 3.12 Å) and 9.5 B–B (1.78 to 1.82 Å) bonds per nm², for the two new faces together."]}, "run_times": {"this_property": ["The learned potential PET-OMat, first guess at the structure, which DFT may not use (24 atoms): 8 s on 4 vCPUs (Intel Xeon).", "The learned potential PET-OMat, screening and relaxations of candidate slabs, 3 runs (at most 128 atoms): from 71 s (1 face) to 3.6 min (14 faces) on 16 vCPUs (AMD EPYC), summing to 6.2 min.", "r²SCAN relaxation in a fixed cell, 2 runs (120 atoms, cell with vacuum): 5 s (12 k-points, 5 steps) and 7 s (6 k-points, 13 steps) on one H100 GPU.", "r²SCAN relaxation in a fixed cell, 2 runs (24 atoms, cell with vacuum): 29 s (28 k-points, 6 steps) and 88 s (60 k-points, 4 steps) on 4 vCPUs.", "r²SCAN single point (120 atoms, 30 k-points, cell with vacuum): 6 s on one H100 GPU.", "r²SCAN single point, 3 runs (24 atoms): from 44 s (810 k-points) to 4.2 min (870 k-points) on 4 vCPUs, summing to 6.2 min.", "r²SCAN relaxation in a fixed cell, 5 runs (cell with vacuum): from 28 s (48 atoms, 14 k-points, 6 steps) to 4.7 min (192 atoms, 12 k-points, 7 steps) on 16 vCPUs, summing to 7.7 min.", "r²SCAN single point, 7 runs: from 17 s (24 atoms, 825 k-points) to 7.1 min (192 atoms, 30 k-points, cell with vacuum) on 16 vCPUs, summing to 13 min.", "r²SCAN single point (24 atoms, 24 k-points, cell with vacuum): 30 s on 4 vCPUs (Intel Xeon).", "HSE06 single point with band energies, 3 runs (24 atoms, 64 k-points): from 31 s (bands at 8 k-points) to 70 s (bands at 6 k-points) on 16 vCPUs, summing to 2.4 min.", "r²SCAN single point with band energies, 2 runs (24 atoms, bands at 1 k-point): 8 s (64 k-points) and 9 s (72 k-points) on 4 vCPUs (AMD EPYC).", "HSE06 single point, 3 runs (cell with vacuum): from 75 s (24 atoms, 24 k-points) to 13 min (120 atoms, 6 k-points) on 16 vCPUs, summing to 18 min.", "Together these used 13 vCPU-hours and 18 s of an H100.", "These runs were for 3 cuts of its faces together."]}}